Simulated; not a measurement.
{"subject": "A step of wet etching: the Zn–O bond of Zn(OH)(H₂O)₂–OZn(OH)(H₂O)₂, attacked in water by water, helped by NH₃, with 3 further water molecules", "context": "The cluster is a free molecule that stands for one site of an oxide of In, Ga, Zn or Sn, such as IGZO or ITO, with no lattice to hold it. A metal starts with at most four neighbours here, fewer than it has in many solids, and so may react far more easily than its film. Its levels include its uptake of water, which is taken to be fast, so they aren't like for like with a nonmetal's. It can take up only the case's own few waters, which it shares with any second metal, so it may still have too few. The etchant is met in ammonia and the SC-1 clean. Clusters and etchants are crossed systematically, so this needn't be a workable etch, and one step's rate isn't a film's etch rate.", "cluster_smiles": "[OH][Zn](<-[OH2])(<-[OH2])[O:2][Zn:1]([OH])(<-[OH2])<-[OH2]", "etchant_smiles": "[OH2:3].N", "numbered_atoms": "1 is the centre, 2 leaves it, and 3 or an atom like it attacks. Protons on N, O, S and halogens are free to move, so the names are of the starting forms.", "total_charge": 0, "method": {"search": "A learned potential (OrbMol-v2), with a correction for the solvent that we fitted to DFT, searched at random for the complexes, intermediates and saddles, with protons passing directly or by way of the other molecules. It kept only paths on which the named etchant breaks the named bond, though a water may bind the centre too, and which leave the cluster's other bonds whole. So an attack by another of the molecules, on another bond or on a capping group may be faster. It also left out structures with a further bridge to a metal, which can be much lower. Most of that search ran on a quicker network that we taught to copy the potential, which then refined the lowest. A second search tried more of the waters on each metal, and other ways of sharing them and their protons, at the minima and saddles of the likelier paths, and a third did so again at those that then seemed to decide the barrier. DFT converged those that seemed clearly lower, and ωB97M-V chose among them. B3LYP-D4 binds each of a metal's ligands about 10 kJ/mol more weakly than ωB97M-V. That, and its liking for H₃O⁺, were then allowed for in choosing those forms, the paths and the side wells. All structures are closed shells, so no path by way of radicals, or of the solid's own electrons and holes, was searched.", "structures_and_vibrations": "B3LYP-D4 in PySCF, in a C-PCM continuum of water with SMD's radii (but at least 2 Å for metals), then converged the lowest candidates, followed each saddle downhill to both its ends by relaxations in short steps, and gave the vibrations, by differences of its forces. Its basis is def2-SVP on H to F, and def2-TZVP on heavier atoms without the main groups' f functions, with diffuse functions on N, chalcogens and halogens. Every structure, vibration and energy here is from DFT or beyond. ", "energies": "Final energies are single points by PySCF, in the def2-TZVPD basis with density fitting, in SMD's continuum of water at 25 °C, with SMD18's radii for Br and I and at least 2 Å for each metal. Elements past Kr have def2's scalar-relativistic core potentials, and there is no other relativity, no spin–orbit coupling and no counterpoise correction. The second continuum is C-PCM, with 1.2 times the van der Waals radii (1.32 Å for H, and at least 2.4 Å for metals) and no surface tensions. The values in a vacuum are on the same structures. There most ions with two or more negative charges don't bind their last electrons, which only the basis holds in. CCSD(T) is a composite estimate of its basis limit in a vacuum, with ωB97M-V's solvation energy added: Hartree–Fock in quadruple zeta, MP2's correlation extrapolated from triple and quadruple zeta (both by PySCF), and Psi4's DLPNO-CCSD(T) less its local MP2 in triple zeta, with its normal cut-offs, but for a tight one on pairs and looser ones on triples. The bases are jun-cc-pV(n+d)Z for H, B to F and Al to Cl, cc-pwCVnZ for the d block, and aug-cc-pwCVnZ less its highest diffuse shell for the heavier p block, with core potentials from Cu on. The d block's outer cores and the heavier p block's d shells are correlated, and other cores are frozen. On 14 small reactions of ours, the local approximation was 0.014 eV (0.6% of their mean size) from canonical CCSD(T) on average, and at most 0.04 eV (3%), and bound every complex a little too weakly.", "charges_and_bond_orders": "Charges, Wiberg's bond orders (both in intrinsic atomic orbitals) and frontier levels are ωB97M-V's in SMD. Atoms are numbered by their lines in that point's own structure, and angles are in degrees.", "free_energies": "A free energy adds to each method's energy the zero-point and thermal terms of a rigid rotor and harmonic oscillator, with Grimme's free-rotor entropy for soft modes, at 1 mol/L. Each state is the lowest arrangement that was found for it, with no symmetry number or entropy of conformers, so values are for one bond. Changes of conformer and of hydrogen bonds, the moves of protons away from an intermediate's centre or within the reactants' and products' complexes, and a metal's uptake of water are all taken to be fast.", "barriers_and_rates": "The barrier is the largest rise in free energy along the path, from the separate reactants, their complex, or any intermediate that is reached before that rise's top. B3LYP-D4, with estimated thermal terms, judges which minima off the path are so reached. But where such a minimum seemed deep enough to raise the barrier, and its way in lay within about 30 kJ/mol of that top, ωB97M-V at 25 °C settles it for all methods. Every method's barrier is along the path that is lowest by ωB97M-V, which needn't be its own lowest. Rates are Eyring's, with no tunnelling or recrossing. The continuum is that of pure water at 25 °C at every temperature, which is a rough stand-in for a hot or concentrated bath, and its own entropy is counted in the energy. Bringing molecules together costs a gas's entropy here, so a barrier from the separate reactants probably grows too fast with temperature, by roughly 15 kJ/mol in 100 K, and these rates give no reliable activation energy."}, "known_errors": "These calculations missed their check against measurements, in every method. On 31 measured rates of molecules in water, ωB97M-V's barriers are 13 kJ/mol (17%) off on average, which is over a hundredfold in rate. It orders 49 of 53 clearly different pairs of molecules' rates rightly, but its differences are about as far off as the measured ones are large. Against 19 etch rates of Si, Ge and their compounds, each taken as one site's barrier, it's 27 kJ/mol (30%) off, and orders only 16 of 21 clear pairs rightly, so it doesn't predict selectivities. Its 22 activation energies are 30 kJ/mol (51%) too low on average. No molecule tested an oxidation, fluoride's attack on Si, or any bond of Si or Ge but Si–O, and nothing tested HfO₂, ZrO₂, a low-k film or any III–V compound but AlN. For metals, ωB97M-V's barriers are 15 kJ/mol (29%) too low on average for eight exchanges on dissolved Al and Ga. Against nine etch rates of metals' oxides they are 44 (54%) too low, and order only 8 of 14 clear pairs rightly. Water's own path also runs in such a bath, so a barrier above water's doesn't mean that this etchant slows the step. In our own tests, three new searches in place of the one, with an earlier and less thorough way of following them up, moved 102 barriers by 4 kJ/mol (6%) on average, 13 of them by over 10, and by at most 26. Converging and vibrating the structures again in a triple-zeta basis on every atom moved 21 smaller cases' barriers by 1.2 kJ/mol (1.4%) on average, and by at most 4. The forces leave out the grid's response. Adding it, on a finer grid, moved 34 structures' free energies by 0.3 kJ/mol on average (0.4% of a typical barrier), and by at most 3.", "separate_reactants": {"about": "The zero of every level is the cluster alone at 1 mol/L, and the etchant together with its waters at 1 mol/L, each in the continuum. The cluster's form has OH(Zn) and OH(Zn)(Zn) in place of the named form's O(Zn)(Zn) and OH₂(Zn), since none was found that is clearly lower by ωB97M-V. Its metal has taken up no more water there, so the other levels include any that it then binds.", "cluster": {"centre": "Zn6", "centre's_charge": 1.54, "centre's_neighbours": [{"atoms": "Zn6–O5", "group": "OH(Zn), which leaves", "length_ang": 2.0, "bond_order": 0.16, "charge": -1.17, "hydrogen_bonds_accepted": 0}, {"atoms": "Zn6–O7", "group": "OH", "length_ang": 1.952, "bond_order": 0.21, "charge": -1.08, "hydrogen_bonds_accepted": 1, "angle_from_the_leaving_atom": 105}, {"atoms": "Zn6–O8", "group": "OH₂", "length_ang": 2.078, "bond_order": 0.12, "charge": -0.81, "hydrogen_bonds_accepted": 0, "angle_from_the_leaving_atom": 111}, {"atoms": "Zn6–O9", "group": "OH", "length_ang": 1.949, "bond_order": 0.21, "charge": -1.08, "hydrogen_bonds_accepted": 1, "angle_from_the_leaving_atom": 101}], "highest_filled_eV": -10.229, "lowest_empty_eV": 0.43, "imaginary_modes_counted_as_real_per_cm": ["68i"]}, "etchant_with_its_waters": {"molecules": "NH₃ + 4 H₂O", "highest_filled_eV": -10.638, "imaginary_modes_counted_as_real_per_cm": ["34i"]}}, "mechanism": "hydrolysis, in which the metal's uptake of water isn't counted as a step of its own", "lowest_path_found": [{"point": "the reactants' complex", "molecules": "Zn₂H₉O₇⁻ + NH₄⁺ + 4 H₂O", "free_energy_at_25_C_kJ_per_mol": {"ωB97M-V": -8.8, "PBE0-D3(BJ)": -23.7, "r²SCAN-D4": -25.3, "LC-ωPBE-D3(BJ)": -13.5, "ωB97M-V in C-PCM": -22.9}, "energy_without_thermal_terms_by_ωB97M-V_kJ_per_mol": -89.0, "centre": "Zn6", "centre's_charge": 1.53, "centre's_neighbours": [{"atoms": "Zn6–O5", "group": "OH(Zn), which leaves", "length_ang": 2.009, "bond_order": 0.16, "charge": -1.1, "hydrogen_bonds_accepted": 1}, {"atoms": "Zn6–O7", "group": "OH", "length_ang": 1.965, "bond_order": 0.19, "charge": -1.03, "hydrogen_bonds_accepted": 2, "angle_from_the_leaving_atom": 102}, {"atoms": "Zn6–O8", "group": "OH", "length_ang": 1.929, "bond_order": 0.24, "charge": -1.11, "hydrogen_bonds_accepted": 1, "angle_from_the_leaving_atom": 118}, {"atoms": "Zn6–O9", "group": "OH₂", "length_ang": 2.079, "bond_order": 0.13, "charge": -0.87, "hydrogen_bonds_accepted": 0, "angle_from_the_leaving_atom": 97}]}, {"point": "saddle 1", "what": "Between the two ends of its descents, Zn6–O5 breaks.", "unstable_mode_per_cm": "120i", "that_mode_mostly_changes": ["O5–Zn6"], "free_energy_at_25_C_kJ_per_mol": {"ωB97M-V": 19.2, "PBE0-D3(BJ)": 13.9, "r²SCAN-D4": 3.5, "LC-ωPBE-D3(BJ)": 23.3, "ωB97M-V in C-PCM": 5.8}, "energy_without_thermal_terms_by_ωB97M-V_kJ_per_mol": -59.2, "centre": "Zn6", "centre's_charge": 1.54, "centre's_neighbours": [{"atoms": "Zn6–O5", "group": "OH(Zn), which leaves", "length_ang": 2.583, "bond_order": 0.05, "charge": -1.08, "hydrogen_bonds_accepted": 2}, {"atoms": "Zn6–O7", "group": "OH", "length_ang": 1.941, "bond_order": 0.23, "charge": -1.06, "hydrogen_bonds_accepted": 1, "angle_from_the_leaving_atom": 84}, {"atoms": "Zn6–O9", "group": "OH", "length_ang": 1.967, "bond_order": 0.2, "charge": -1.01, "hydrogen_bonds_accepted": 2, "angle_from_the_leaving_atom": 90}, {"atoms": "Zn6–O10", "group": "OH₂", "length_ang": 2.116, "bond_order": 0.11, "charge": -0.84, "hydrogen_bonds_accepted": 0, "angle_from_the_leaving_atom": 68}, {"atoms": "Zn6–O13", "group": "OH₂", "length_ang": 2.098, "bond_order": 0.12, "charge": -0.86, "hydrogen_bonds_accepted": 0, "angle_from_the_leaving_atom": 157}]}, {"point": "the products' complex", "molecules": "ZnH₅O₄⁻ + ZnH₆O₄ + NH₄⁺ + 3 H₂O", "free_energy_at_25_C_kJ_per_mol": {"ωB97M-V": 9.9, "PBE0-D3(BJ)": -6.8, "r²SCAN-D4": -9.6, "LC-ωPBE-D3(BJ)": 5.4, "ωB97M-V in C-PCM": 0.3}, "energy_without_thermal_terms_by_ωB97M-V_kJ_per_mol": -66.1, "centre": "Zn6", "centre's_charge": 1.54, "centre's_neighbours": [{"atoms": "Zn6–O5", "group": "OH(Zn), which leaves", "length_ang": 3.776, "bond_order": 0, "charge": -0.99, "hydrogen_bonds_accepted": 2}, {"atoms": "Zn6–O7", "group": "OH", "length_ang": 1.953, "bond_order": 0.2, "charge": -1.03, "hydrogen_bonds_accepted": 2}, {"atoms": "Zn6–O8", "group": "OH", "length_ang": 1.92, "bond_order": 0.24, "charge": -1.21, "hydrogen_bonds_accepted": 0}, {"atoms": "Zn6–O9", "group": "OH₂", "length_ang": 2.053, "bond_order": 0.13, "charge": -0.89, "hydrogen_bonds_accepted": 0}, {"atoms": "Zn6–O13", "group": "OH₂", "length_ang": 2.05, "bond_order": 0.13, "charge": -0.88, "hydrogen_bonds_accepted": 0}]}], "other_minima": [{"point": "intermediate 1", "what": "an intermediate with the bond whole, and a new group other than water on the metal", "molecules": "Zn₂H₁₁NO₆ + 5 H₂O", "free_energy_at_25_C_kJ_per_mol": {"ωB97M-V": -38.1, "PBE0-D3(BJ)": -50.0, "r²SCAN-D4": -51.5, "LC-ωPBE-D3(BJ)": -41.7, "ωB97M-V in C-PCM": -53.8}, "energy_without_thermal_terms_by_ωB97M-V_kJ_per_mol": -120.3, "centre": "Zn6", "centre's_charge": 1.53, "centre's_neighbours": [{"atoms": "Zn6–O5", "group": "OH(Zn), which leaves", "length_ang": 1.994, "bond_order": 0.17, "charge": -1.19, "hydrogen_bonds_accepted": 0}, {"atoms": "Zn6–O7", "group": "OH", "length_ang": 1.981, "bond_order": 0.18, "charge": -1.02, "hydrogen_bonds_accepted": 2, "angle_from_the_leaving_atom": 102}, {"atoms": "Zn6–O8", "group": "OH", "length_ang": 1.973, "bond_order": 0.19, "charge": -1.02, "hydrogen_bonds_accepted": 2, "angle_from_the_leaving_atom": 110}, {"atoms": "Zn6–N11", "group": "NH₃", "length_ang": 2.068, "bond_order": 0.18, "charge": -0.91, "hydrogen_bonds_accepted": 0, "angle_from_the_leaving_atom": 109}]}], "ways_into_side_wells": [{"from": "the reactants' complex", "to": "intermediate 1", "point": "saddle 2", "what": "Between the two ends of its descents, Zn6–N11 forms.", "unstable_mode_per_cm": "166i", "that_mode_mostly_changes": ["Zn6–N11"], "free_energy_at_25_C_kJ_per_mol": {"ωB97M-V": 2.4, "PBE0-D3(BJ)": -1.5, "r²SCAN-D4": -6.6, "LC-ωPBE-D3(BJ)": 4.7, "ωB97M-V in C-PCM": -7.7}, "energy_without_thermal_terms_by_ωB97M-V_kJ_per_mol": -73.6, "centre": "Zn6", "centre's_charge": 1.54, "centre's_neighbours": [{"atoms": "Zn6–O5", "group": "OH(Zn), which leaves", "length_ang": 1.994, "bond_order": 0.17, "charge": -1.1, "hydrogen_bonds_accepted": 1}, {"atoms": "Zn6–O7", "group": "OH₂", "length_ang": 2.1, "bond_order": 0.11, "charge": -0.86, "hydrogen_bonds_accepted": 0, "angle_from_the_leaving_atom": 102}, {"atoms": "Zn6–O8", "group": "OH", "length_ang": 1.922, "bond_order": 0.24, "charge": -1.1, "hydrogen_bonds_accepted": 1, "angle_from_the_leaving_atom": 118}, {"atoms": "Zn6–N11", "group": "NH₃", "length_ang": 2.814, "bond_order": 0.04, "charge": -0.88, "hydrogen_bonds_accepted": 1, "angle_from_the_leaving_atom": 84}, {"atoms": "Zn6–O12", "group": "OH₂", "length_ang": 2.048, "bond_order": 0.14, "charge": -0.84, "hydrogen_bonds_accepted": 0, "angle_from_the_leaving_atom": 108}]}], "net_reaction": {"about": "That bond's reaction with the neutral reagent, between separate molecules in the continuum with no explicit water, each at 1 mol/L but for water, which is pure. The form of [OH][Zn](<-[OH2])(<-[OH2])[O][Zn]([OH])(<-[OH2])<-[OH2] that is used has OH(Zn) and OH(Zn)(Zn) in place of the named form's O(Zn)(Zn) and OH₂(Zn), since none was found that is clearly lower by ωB97M-V. Against eight measured equilibria, ωB97M-V's net reactions are 28 kJ/mol (109%) too favourable for the four in which HF replaces a borate's OH, and 6 (47%) off on average for the rest.", "smiles": "O + [OH][Zn](<-[OH2])(<-[OH2])[O][Zn]([OH])(<-[OH2])<-[OH2] >> [OH][Zn]([OH])(<-[OH2])<-[OH2] + [OH][Zn]([OH])(<-[OH2])<-[OH2]", "free_energy_at_25_C_kJ_per_mol": {"ωB97M-V": 50.4, "PBE0-D3(BJ)": 60.0, "r²SCAN-D4": 62.1, "LC-ωPBE-D3(BJ)": 56.1, "CCSD(T)": 42.8, "ωB97M-V in C-PCM": 75.9}, "energy_without_thermal_terms_by_ωB97M-V_kJ_per_mol": 92.9}, "other_saddles_or_held_points": {"about": "These are the structures' own B3LYP-D4 energies, with no thermal terms, above the reactants' complex. None is on the paths above.", "list": [{"between": ["intermediate 1", "a side reaction's product"], "is_a_saddle": true, "energy_kJ_per_mol": 45.8, "changing_bonds_ang": ["O–Zn 3.11"]}]}, "starts_in_the_search": 9788, "series": ["Zn(OH)(H₂O)₂ bound to a metal through O, in which what changes is the group that leaves", "Zn(OH)(H₂O)₂–OZn(OH)(H₂O)₂ with each etchant"], "structures_ang": {"the separate cluster": ["O -0.605 -3.624 -0.699", "Zn -0.295 -1.828 -0.171", "O -1.988 -0.972 0.653", "O 0.930 -1.546 1.468", "O 0.403 -0.329 -1.268", "Zn 0.330 1.320 -0.140", "O -1.556 1.515 0.321", "O 0.944 2.981 -1.228", "O 1.636 0.887 1.240", "H 0.027 -3.891 -1.382", "H -2.810 -1.234 0.212", "H -1.909 0.059 0.555", "H 1.707 -2.126 1.479", "H 1.834 2.918 -1.614", "H -1.686 2.044 1.121", "H -0.098 -0.233 -2.091", "H 0.359 3.230 -1.963", "H 1.492 1.397 2.049", "H 1.285 -0.569 1.457"], "the reactants' complex": ["O -0.252 1.554 -3.024", "Zn 1.011 0.763 -1.792", "O 2.968 0.844 -1.902", "O 0.715 -1.266 -1.592", "O 0.576 1.316 0.110", "Zn 1.645 0.224 1.415", "O 1.117 -1.606 0.931", "O 1.523 0.673 3.287", "O 3.506 0.600 0.570", "O -2.566 0.550 -2.421", "N -2.040 0.577 0.400", "O -1.382 -1.749 1.907", "O -0.903 -0.024 4.050", "O -1.851 -2.034 -2.112", "H 0.002 1.391 -3.944", "H 3.277 1.692 -2.251", "H 4.151 -0.113 0.693", "H 0.884 -1.505 -0.617", "H -0.207 -1.567 -1.795", "H 1.749 -2.280 1.218", "H 0.721 2.265 0.237", "H 1.704 1.613 3.435", "H -1.056 0.957 0.327", "H 3.368 0.706 -0.457", "H -3.272 0.924 -2.966", "H -1.691 0.977 -2.725", "H -2.428 0.504 -0.559", "H -2.621 1.206 0.962", "H -1.978 -0.352 0.871", "H -1.281 -1.214 2.729", "H -0.452 -1.785 1.544", "H -0.820 -0.427 4.926", "H 0.032 0.267 3.802", "H -1.926 -2.543 -2.933", "H -2.223 -1.139 -2.321"], "saddle 1": ["O 0.431 1.906 -3.738", "Zn 0.894 1.452 -1.921", "O 2.677 2.022 -1.113", "O 1.043 -0.596 -2.057", "O -0.315 1.742 -0.402", "Zn 0.787 0.330 1.459", "O 2.218 1.634 1.326", "O -1.153 -0.215 -3.903", "O 0.617 -1.283 0.346", "O -1.237 0.767 1.896", "N -0.686 -2.434 3.637", "O -2.455 0.400 -1.476", "O 1.068 -0.456 3.384", "O -2.067 -1.500 0.542", "H -1.284 1.316 1.078", "H 3.435 1.499 -1.417", "H 0.311 -0.892 -2.632", "H 2.580 1.855 -0.080", "H 0.866 -0.966 -1.109", "H 2.978 1.387 1.872", "H -0.326 2.691 -0.205", "H -1.513 -0.407 -4.781", "H -0.688 -2.921 4.536", "H 1.183 -1.999 0.667", "H -1.710 -0.060 1.627", "H -0.009 2.766 -3.788", "H -1.736 0.966 -1.093", "H -1.629 -2.061 3.498", "H -0.545 -3.145 2.914", "H -0.619 0.633 -3.989", "H -2.108 0.135 -2.355", "H 0.420 -1.249 3.519", "H 1.960 -0.806 3.531", "H -2.310 -0.929 -0.224", "H -1.079 -1.578 0.454"], "the products' complex": ["O 0.604 1.060 -3.071", "Zn 1.178 0.755 -1.224", "O 3.081 0.645 -0.727", "O 0.655 -1.201 -0.907", "O 0.219 1.926 0.071", "Zn 1.461 -0.516 2.669", "O 0.247 -1.624 1.614", "O 2.012 -0.937 4.460", "O 3.208 -0.149 1.655", "O -1.948 0.643 -3.007", "N -2.302 -1.050 0.782", "O -2.366 1.520 -0.364", "O 0.555 1.314 2.492", "O -1.790 -1.846 -1.990", "H 0.823 1.959 -3.355", "H 3.511 1.510 -0.780", "H 3.828 -0.893 1.667", "H 0.536 -1.413 0.080", "H -0.187 -1.476 -1.343", "H 0.323 -2.560 1.847", "H 0.462 2.851 -0.076", "H 1.286 -1.346 4.952", "H -2.372 -0.050 0.469", "H 3.160 0.185 0.656", "H -2.364 0.874 -3.850", "H -0.952 0.857 -3.101", "H -3.051 -1.272 1.444", "H -1.353 -1.242 1.212", "H -2.390 -1.630 -0.065", "H -1.403 1.737 -0.189", "H -2.371 1.270 -1.314", "H 1.041 2.029 2.929", "H 0.433 1.603 1.495", "H -1.835 -2.543 -2.660", "H -1.941 -0.990 -2.472"], "intermediate 1": ["O -1.692 -3.326 0.588", "Zn -1.212 -1.473 0.722", "O -2.074 -0.383 2.235", "O -1.789 -0.410 -0.950", "O 0.656 -0.989 1.059", "Zn 1.017 0.970 1.127", "O -0.657 1.687 1.906", "O 1.379 1.668 -0.682", "O -2.225 2.126 -0.211", "O 0.529 -0.171 -2.315", "N 2.635 1.324 2.366", "O 0.123 -4.411 -0.987", "O -0.285 3.445 -1.706", "O 1.902 -2.295 -1.158", "H -2.588 -3.430 0.238", "H -3.011 -0.177 2.096", "H -1.562 0.516 2.209", "H -0.999 -0.341 -1.551", "H -2.004 0.538 -0.705", "H -0.534 2.328 2.619", "H 2.314 1.890 -0.798", "H 1.209 -1.432 0.381", "H -1.650 2.646 -0.820", "H -1.680 2.062 0.622", "H 0.915 0.573 -1.739", "H 0.568 0.140 -3.231", "H 2.585 0.770 3.225", "H 2.701 2.305 2.650", "H 3.521 1.087 1.912", "H -0.613 -4.024 -0.415", "H -0.294 -4.612 -1.838", "H 0.394 2.798 -1.340", "H -0.310 3.273 -2.659", "H 1.450 -1.611 -1.700", "H 1.281 -3.063 -1.148"], "saddle 2": ["O 3.138 0.841 0.984", "Zn 1.733 -0.002 -0.044", "O 1.593 -1.895 -0.515", "O 1.789 1.098 -1.822", "O -0.133 0.351 0.598", "Zn -1.592 -0.431 -0.513", "O -0.501 -1.520 -1.939", "O -2.589 0.753 -1.650", "O 3.766 2.701 -0.781", "O 0.076 -3.073 1.368", "N -3.212 0.227 1.692", "O -2.220 -2.153 0.401", "O -0.017 -0.828 3.026", "O -0.560 2.156 -2.584", "H 3.848 0.221 1.202", "H -0.274 -0.980 -2.712", "H 2.404 -2.289 -0.866", "H 2.419 1.838 -1.651", "H 0.918 1.500 -2.097", "H 0.386 -1.761 -1.493", "H -3.199 1.309 -1.144", "H -0.283 1.300 0.715", "H 3.513 3.564 -0.421", "H 3.620 2.044 -0.032", "H 0.131 -2.404 2.088", "H 0.695 -2.716 0.671", "H -4.181 0.025 1.947", "H -3.219 1.165 1.283", "H -2.688 0.303 2.567", "H -1.401 -2.587 0.795", "H -2.689 -1.710 1.137", "H -0.072 -0.328 2.166", "H 0.820 -0.548 3.425", "H -1.371 1.650 -2.255", "H -0.644 2.179 -3.549"]}, "run_times": ["search by a learned potential (OrbMol-v2) plus a model of solvation (35 atoms): 1,325 s on 32 vCPUs (AMD EPYC).", "convergence of saddles, with the descents to their ends, by B3LYP-D4 in C-PCM water, in PySCF, 8 runs (35 atoms): 175 to 1,554 s each on 16 vCPUs (AMD EPYC, Intel Xeon).", "relaxation of the lowest candidates by B3LYP-D4 in C-PCM water, in PySCF, 4 runs (35 atoms): 166 to 1,041 s each on 16 vCPUs (AMD EPYC, Intel Xeon).", "search by a learned potential (OrbMol-v2) plus a model of solvation, 8 runs (11 to 35 atoms): 84 to 1,356 s each on 16 vCPUs (AMD EPYC, Intel Xeon).", "vibrations by B3LYP-D4 in C-PCM water, in PySCF, 5 runs (35 atoms): 1,771 to 2,614 s each on 32 vCPUs (AMD EPYC, Intel Xeon).", "def2-TZVPD single points in PySCF, in four functionals in SMD water, and in ωB97M-V also in C-PCM and a vacuum, 8 runs (35 atoms): 915 to 1,916 s each on 8 vCPUs (AMD EPYC, Intel Xeon).", "relaxation of the lowest candidates by B3LYP-D4 in C-PCM water, in PySCF (19 atoms): 254 s on 8 vCPUs (AMD EPYC).", "vibrations by B3LYP-D4 in C-PCM water, in PySCF (19 atoms): 961 s on 16 vCPUs (AMD EPYC).", "relaxation of the lowest candidates by B3LYP-D4 in C-PCM water, in PySCF, 7 runs (3 to 16 atoms): 17 to 191 s each on 4 vCPUs (AMD EPYC).", "vibrations by B3LYP-D4 in C-PCM water, in PySCF, 4 runs (3 to 16 atoms): 7 to 268 s each on 4 vCPUs (AMD EPYC).", "def2-TZVPD single points in PySCF, in four functionals in SMD water, and in ωB97M-V also in C-PCM and a vacuum, 5 runs (3 to 19 atoms): 18 to 429 s each on 4 vCPUs (AMD EPYC).", "search by a learned potential (OrbMol-v2) plus a model of solvation (3 atoms): 10 s on 4 vCPUs (AMD EPYC)."]}